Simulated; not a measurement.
{"material": "Ti₅Si₃ on 6H-SiC(000-1)", "family": "contacts to silicon carbide", "design": {"semiconductor": "6H-SiC", "face": "(000-1)", "contact": "Ti5Si3"}, "name": "Ti₅Si₃ on 6H-SiC(000-1)", "semiconductor": "6H-SiC", "semiconductor_face": "(000-1)", "contact": "Ti5Si3", "contact_structure": "Mn₅Si₃ type", "contact_space_group": "P6_3/mcm", "spin": "none, so any magnetic order is left out", "terminating_element": null, "segregated_element": null, "method": "Periodic cells of alternating semiconductor and contact, each with two interfaces and its own orientation of the contact, which takes the strain. The learned potential PET-MAD chose each cell's endings and arrangement. Our DFT code then relaxed all but the semiconductor's middle in r²SCAN (PAW, 480 eV). A barrier joins r²SCAN's Fermi level to the bulk's HSE06 band edges through the electrostatic potential in that middle, with spin–orbit coupling in the valence edge. It is the named face's, and the interface energy is the mean of that face's and the opposite one's. The interface energy is against the bulk semiconductor and the strained contact, whose strain energy is the learned potential's, at the chemical potentials given, which are in the middle of any range that is left free, and against the pure element for any added atoms. That with no reservoir has each cell at the potentials that favour it least, of those that the two crystals allow. A relaxation has settled once its forces are under 0.12 eV/Å and the next step promises under 0.03 eV, or once they are under 0.35 eV/Å and two steps have gained under 0.03 eV.", "check_against_measurements": {"summary": "This method failed its comparison with measurements on such contacts. Against 8 published barriers of cleanly laid or reacted contacts on bare 6H-SiC, it was 0.39 eV off (root mean square), and 0.18 eV too high on average. Seven more, on oxygen-covered 3C-SiC, were 0.71 eV too low. Over all 15, the difference between two contacts was 0.51 eV off, which is worse than the 0.41 eV of predicting none, and had the right sign in only 12 of 23 pairs that differ by 0.2 eV or more. Most compounds, and interface energies, are unchecked. The calculated gaps are 0.11 to 0.14 eV under the measured ones in Hara's thesis (Kyoto University). So these values are this method's, and aren't known to be a real contact's.", "properties": {}}, "notes": ["with one cell, the barrier is that of the arrangement found, and another search could give a different one", "on this polar face the barrier is rough, as the potential's slope in the semiconductor's middle is followed in a straight line to the face", "every interface is clean and at 0 K; the search lets the outer 3 to 4 Å of each crystal mix, which for a reactive metal can take up most or all of the contact, as that may be only 11 Å thick", "the search is short and can miss the lowest arrangement, and the barriers have no image lowering or band bending", "the k-mesh is shifted to leave out the zone's centre, so states at a band's very edge aren't sampled; a negative barrier means that the Fermi level lies in the band, and its size is rough", "VASP supplied the band edges' small steps from the k-mesh to the true extrema, and the spin–orbit shift", "the search could add or remove outer atoms, so the element that meets the contact needn't be the one that usually ends this face"], "electron_barrier_eV": 1.5, "hole_barrier_eV": 1.41, "hse06_band_gap_eV": 2.91, "interface_energy_J_per_m2": 2.38, "interface_energy_with_no_reservoir_J_per_m2": 2.51, "values_are": "means over the cells", "cells_without_a_result": 0, "barrier_standard_error_eV": 0.27, "barrier_standard_error_is": "from the 0.27 eV by which such a contact's cells usually scatter", "chemical_potentials_against_the_elements_eV": {"Si": -0.36, "C": -0.36, "Ti": -1.09}, "cells": [{"contact_face": "(11-20)", "contact_strains_percent": [4.3, -4.6], "area_angstrom2": 65.6, "formula": "C72Si99Ti40", "electron_barrier_eV": 1.5, "hole_barrier_eV": 1.41, "interface_energy_J_per_m2": 2.38, "rough_electron_barrier_at_the_opposite_face_eV": 0.82, "k_mesh": [6, 2, 1], "largest_force_eV_per_angstrom": 0.11, "relaxation_settled": true, "thickest_mixed_layer_angstrom": 0.2, "contact_atoms": 64, "contact_atoms_over_3.6_angstrom_from_the_semiconductors": 41, "structure_from_the_learned_potential": {"lattice_angstrom": [[4.615, 2.664, 0.0], [-6.153, 10.658, 0.0], [-2.297, 4.537, 38.746]], "species": ["Ti", "Ti", "Ti", "Ti", "Ti", "Ti", "Si", "Si", "Si", "Ti", "Ti", "Si", "Si", "Ti", "Si", "Si", "Ti", "Si", "Si", "Si", "Si", "Si", "Si", "Si", "Si", "Si", "C", "C", "C", "C", "C", "C", "C", "C", "Si", "Si", "Si", "Si", "Si", "Si", "Si", "Si", "C", "C", "C", "C", "C", "C", "C", "C", "Si", "Si", "Si", "Si", "Si", "Si", "Si", "Si", "C", "C", "C", "C", "C", "C", "C", "C", "Si", "Si", "Si", "Si", "Si", "Si", "Si", "Si", "C", "C", "C", "C", "C", "C", "C", "C", "Si", "Si", "Si", "Si", "Si", "Si", "Si", "Si", "C", "C", "C", "C", "C", "C", "C", "C", "Si", "Si", "Si", "Si", "Si", "Si", "Si", "Si", "C", "C", "C", "C", "C", "C", "C", "C", "Si", "Si", "Si", "Si", "Si", "Si", "Si", "Si", "C", "C", "C", "C", "C", "C", "C", "C", "Si", "Si", "Si", "Si", "Si", "Si", "Si", "Si", "C", "C", "C", "C", "C", "C", "C", "C", "Si", "Si", "Si", "Si", "Si", "Si", "Si", "Si", "C", "C", "C", "C", "C", "C", "C", "C", "Ti", "Ti", "Ti", "Ti", "Si", "Ti", "Ti", "Si", "Si", "Si", "Ti", "Si", "Ti", "Si", "Ti", "Ti", "Si", "Ti", "Ti", "Ti", "Ti", "Si", "Ti", "Ti", "Si", "Si", "Ti", "Ti", "Si", "Si", "Ti", "Ti", "Si", "Ti", "Ti", "Ti", "Ti", "Si", "Ti", "Ti", "Si", "Si", "Ti", "Ti", "Si", "Si", "Ti", "Ti", "Si"], "cartesian_positions_angstrom": [[-0.359, 6.987, -15.423], [-0.644, 2.127, -15.388], [1.695, 3.417, -15.312], [-2.699, 5.704, -15.306], [-0.555, 9.964, -14.697], [-1.951, 12.461, -14.549], [-0.502, 4.564, -14.481], [-2.134, 7.999, -14.06], [1.124, 1.171, -13.978], [1.801, 5.846, -13.46], [-3.731, 9.821, -13.306], [0.355, 7.854, -13.106], [3.303, 3.879, -13.072], [-1.366, 5.96, -12.521], [-3.651, 7.339, -12.54], [-1.319, 10.962, -12.52], [0.272, 3.306, -12.437], [2.714, 1.706, -12.415], [-1.523, 4.358, -10.509], [0.026, 7.144, -10.5], [1.572, 4.453, -10.475], [-4.62, 9.78, -10.432], [-0.001, 1.702, -10.378], [-1.556, 9.872, -10.353], [-3.092, 7.14, -10.325], [3.04, 1.784, -10.181], [-1.521, 6.202, -9.909], [0.023, 3.524, -9.841], [1.537, 6.229, -9.83], [-0.027, 8.899, -9.794], [-3.065, 8.914, -9.757], [3.06, 3.577, -9.704], [-4.643, 11.508, -9.672], [-1.531, 11.595, -9.654], [-1.523, 6.206, -7.943], [1.543, 6.223, -7.922], [0.013, 3.542, -7.919], [-0.008, 8.883, -7.882], [-3.076, 8.894, -7.855], [3.07, 3.568, -7.832], [-4.633, 11.53, -7.809], [-1.535, 11.56, -7.796], [0.006, 5.327, -7.306], [-3.069, 5.335, -7.302], [-1.535, 7.977, -7.28], [-1.537, 2.688, -7.268], [1.53, 2.667, -7.239], [-4.606, 7.989, -7.238], [-3.077, 10.654, -7.212], [4.598, 2.673, -7.192], [-4.609, 7.988, -5.341], [-3.076, 10.654, -5.326], [-3.07, 5.329, -5.376], [-1.535, 7.984, -5.363], [-1.538, 2.678, -5.36], [0.001, 5.329, -5.378], [-0.006, 0.005, -5.318], [1.532, 2.671, -5.343], [-1.534, 11.543, -4.711], [1.539, 0.893, -4.71], [0.004, 8.873, -4.733], [-3.071, 8.873, -4.719], [1.534, 6.221, -4.738], [-1.536, 6.212, -4.736], [3.07, 3.565, -4.717], [-0.004, 3.56, -4.725], [-1.538, 11.546, -2.831], [1.538, 0.888, -2.831], [0.0, 8.882, -2.831], [-3.077, 8.882, -2.831], [1.538, 6.217, -2.831], [-1.538, 6.217, -2.831], [3.077, 3.553, -2.831], [0.0, 3.553, -2.831], [-3.077, 12.434, -2.204], [0.0, 1.776, -2.204], [-1.538, 9.77, -2.204], [-4.615, 9.77, -2.204], [0.0, 7.105, -2.204], [-3.077, 7.105, -2.204], [1.538, 4.441, -2.204], [-1.538, 4.441, -2.204], [-3.077, 12.434, -0.317], [0.0, 1.776, -0.317], [-1.538, 9.77, -0.317], [-4.615, 9.77, -0.317], [0.0, 7.105, -0.317], [-3.077, 7.105, -0.317], [1.538, 4.441, -0.317], [-1.538, 4.441, -0.317], [-4.615, 7.993, 0.307], [-3.077, 10.658, 0.307], [-3.077, 5.329, 0.307], [-1.538, 7.993, 0.307], [-1.538, 2.664, 0.307], [0.0, 5.329, 0.307], [0.0, 0.0, 0.307], [1.538, 2.664, 0.307], [-4.615, 7.993, 2.2], [-3.077, 10.658, 2.2], [-3.077, 5.329, 2.2], [-1.538, 7.993, 2.2], [-1.538, 2.664, 2.2], [0.0, 5.329, 2.2], [0.0, 0.0, 2.2], [1.538, 2.664, 2.2], [-3.077, 12.434, 2.831], [0.0, 1.776, 2.831], [-1.538, 9.77, 2.831], [-4.615, 9.77, 2.831], [0.0, 7.105, 2.831], [-3.077, 7.105, 2.831], [1.538, 4.441, 2.831], [-1.538, 4.441, 2.831], [-3.073, 12.426, 4.719], [0.007, 1.77, 4.71], [-1.546, 9.764, 4.732], [-4.614, 9.761, 4.73], [-0.003, 7.11, 4.717], [-3.082, 7.108, 4.729], [1.543, 4.44, 4.71], [-1.538, 4.445, 4.709], [-1.539, 11.538, 5.363], [1.542, 0.882, 5.35], [-0.005, 8.883, 5.359], [-3.082, 8.876, 5.385], [1.539, 6.222, 5.329], [-1.539, 6.219, 5.346], [3.084, 3.547, 5.331], [0.001, 3.551, 5.32], [-0.002, 3.548, 7.189], [1.543, 6.227, 7.206], [3.09, 3.548, 7.21], [-1.535, 6.222, 7.233], [-4.607, 11.54, 7.24], [-0.011, 8.886, 7.254], [-1.539, 11.531, 7.262], [-3.09, 8.872, 7.3], [3.072, 5.324, 7.799], [1.539, 2.68, 7.808], [0.018, 5.317, 7.806], [-3.075, 5.338, 7.85], [-6.143, 10.651, 7.86], [-1.529, 7.979, 7.892], [-3.082, 10.667, 7.906], [-0.026, 10.639, 7.935], [1.506, 2.725, 9.679], [0.042, 5.263, 9.677], [3.027, 5.3, 9.685], [-3.08, 5.367, 9.749], [-6.119, 10.634, 9.762], [-1.497, 7.945, 9.803], [-3.092, 10.708, 9.826], [-0.072, 10.61, 9.888], [-3.081, 8.864, 10.299], [-0.089, 3.499, 10.329], [1.554, 6.233, 10.34], [3.097, 3.561, 10.344], [-1.453, 6.145, 10.372], [1.522, 0.995, 10.386], [0.008, 8.811, 10.535], [-1.583, 11.584, 10.545], [-1.557, 4.558, 11.89], [0.089, 1.731, 11.897], [0.285, 6.584, 12.003], [2.745, 2.333, 12.031], [-3.123, 8.778, 12.093], [0.086, 9.122, 12.857], [-1.26, 11.586, 12.86], [0.737, 4.017, 12.92], [-1.768, 6.907, 13.499], [-4.18, 11.073, 13.523], [2.849, 5.236, 13.926], [1.529, 7.34, 14.183], [-2.782, 9.106, 14.321], [4.027, 3.052, 14.194], [-0.397, 5.105, 14.909], [1.114, 2.508, 14.913], [-0.52, 10.4, 15.006], [-2.918, 6.674, 15.852], [-2.691, 11.606, 15.722], [-0.567, 7.92, 15.728], [-4.942, 10.187, 15.862], [-2.702, 9.136, 16.775], [3.358, 3.782, 16.638], [1.833, 6.41, 16.633], [1.536, 1.664, 17.298], [-0.918, 5.891, 17.309], [-0.434, 10.446, 17.646], [0.263, 3.75, 17.717], [0.714, 8.299, 18.072], [-1.731, 12.508, 18.066], [-3.546, 10.391, 18.736], [-2.024, 7.797, 18.754], [2.581, 5.092, 18.681], [0.164, 1.302, 19.524], [0.403, 6.22, 19.576], [2.468, 2.628, 19.562], [-1.911, 4.894, 19.564], [0.271, 3.76, 20.358], [0.26, 9.127, 20.489], [-1.237, 11.68, 20.467], [-1.557, 6.979, 21.121], [-4.048, 11.176, 21.097], [2.584, 5.077, 21.327], [-2.791, 9.086, 21.597], [3.855, 2.976, 21.774], [1.367, 7.196, 21.844], [-0.443, 5.03, 22.426], [1.011, 2.478, 22.37], [-0.484, 10.423, 22.561]]}, "structure_relaxed_in_r2scan": {"lattice_angstrom": [[4.615, 2.664, 0.0], [-6.153, 10.658, 0.0], [-2.294, 4.546, 38.767]], "species": ["Ti", "Ti", "Ti", "Ti", "Ti", "Ti", "Si", "Si", "Si", "Ti", "Ti", "Si", "Si", "Ti", "Si", "Si", "Ti", "Si", "Si", "Si", "Si", "Si", "Si", "Si", "Si", "Si", "C", "C", "C", "C", "C", "C", "C", "C", "Si", "Si", "Si", "Si", "Si", "Si", "Si", "Si", "C", "C", "C", "C", "C", "C", "C", "C", "Si", "Si", "Si", "Si", "Si", "Si", "Si", "Si", "C", "C", "C", "C", "C", "C", "C", "C", "Si", "Si", "Si", "Si", "Si", "Si", "Si", "Si", "C", "C", "C", "C", "C", "C", "C", "C", "Si", "Si", "Si", "Si", "Si", "Si", "Si", "Si", "C", "C", "C", "C", "C", "C", "C", "C", "Si", "Si", "Si", "Si", "Si", "Si", "Si", "Si", "C", "C", "C", "C", "C", "C", "C", "C", "Si", "Si", "Si", "Si", "Si", "Si", "Si", "Si", "C", "C", "C", "C", "C", "C", "C", "C", "Si", "Si", "Si", "Si", "Si", "Si", "Si", "Si", "C", "C", "C", "C", "C", "C", "C", "C", "Si", "Si", "Si", "Si", "Si", "Si", "Si", "Si", "C", "C", "C", "C", "C", "C", "C", "C", "Ti", "Ti", "Ti", "Ti", "Si", "Ti", "Ti", "Si", "Si", "Si", "Ti", "Si", "Ti", "Si", "Ti", "Ti", "Si", "Ti", "Ti", "Ti", "Ti", "Si", "Ti", "Ti", "Si", "Si", "Ti", "Ti", "Si", "Si", "Ti", "Ti", "Si", "Ti", "Ti", "Ti", "Ti", "Si", "Ti", "Ti", "Si", "Si", "Ti", "Ti", "Si", "Si", "Ti", "Ti", "Si"], "cartesian_positions_angstrom": [[-0.372, 6.988, -15.43], [-0.645, 2.107, -15.4], [1.695, 3.398, -15.313], [-2.721, 5.712, -15.294], [-0.527, 9.959, -14.72], [-1.956, 12.448, -14.567], [-0.514, 4.556, -14.493], [-2.155, 8.026, -14.078], [1.134, 1.16, -13.994], [1.806, 5.826, -13.554], [-3.732, 9.83, -13.21], [0.336, 7.833, -13.111], [3.289, 3.864, -13.096], [-1.363, 5.968, -12.548], [-3.646, 7.325, -12.548], [-1.274, 11.0, -12.531], [0.288, 3.32, -12.451], [2.713, 1.699, -12.408], [-1.528, 4.365, -10.509], [0.025, 7.137, -10.488], [1.558, 4.455, -10.48], [-4.613, 9.785, -10.456], [-0.004, 1.696, -10.386], [-1.557, 9.872, -10.369], [-3.094, 7.139, -10.317], [3.042, 1.782, -10.188], [-1.523, 6.202, -9.893], [0.012, 3.516, -9.84], [1.536, 6.228, -9.815], [-0.025, 8.897, -9.778], [-3.064, 8.908, -9.75], [3.054, 3.578, -9.701], [-4.643, 11.514, -9.672], [-1.532, 11.594, -9.652], [-1.526, 6.205, -7.931], [1.546, 6.222, -7.919], [0.012, 3.538, -7.919], [-0.009, 8.883, -7.88], [-3.075, 8.895, -7.859], [3.071, 3.569, -7.836], [-4.634, 11.531, -7.816], [-1.535, 11.566, -7.804], [0.007, 5.324, -7.301], [-3.071, 5.333, -7.288], [-1.536, 7.978, -7.269], [-1.536, 2.686, -7.258], [1.531, 2.668, -7.235], [-4.608, 7.991, -7.233], [-3.076, 10.657, -7.209], [4.6, 2.676, -7.186], [-4.61, 7.991, -5.344], [-3.077, 10.656, -5.331], [-3.073, 5.331, -5.373], [-1.535, 7.985, -5.362], [-1.538, 2.675, -5.359], [0.001, 5.328, -5.378], [-0.006, 0.006, -5.32], [1.534, 2.67, -5.345], [-1.536, 11.545, -4.709], [1.54, 0.893, -4.708], [0.002, 8.877, -4.728], [-3.07, 8.876, -4.716], [1.535, 6.22, -4.736], [-1.536, 6.212, -4.733], [3.071, 3.563, -4.713], [-0.002, 3.56, -4.724], [-1.538, 11.546, -2.831], [1.538, 0.888, -2.831], [0.0, 8.882, -2.831], [-3.077, 8.882, -2.831], [1.538, 6.217, -2.831], [-1.538, 6.217, -2.831], [3.077, 3.553, -2.831], [0.0, 3.553, -2.831], [-3.077, 12.434, -2.204], [0.0, 1.776, -2.204], [-1.538, 9.77, -2.204], [-4.615, 9.77, -2.204], [0.0, 7.105, -2.204], [-3.077, 7.105, -2.204], [1.538, 4.441, -2.204], [-1.538, 4.441, -2.204], [-3.077, 12.434, -0.317], [0.0, 1.776, -0.317], [-1.538, 9.77, -0.317], [-4.615, 9.77, -0.317], [0.0, 7.105, -0.317], [-3.077, 7.105, -0.317], [1.538, 4.441, -0.317], [-1.538, 4.441, -0.317], [-4.615, 7.993, 0.307], [-3.077, 10.658, 0.307], [-3.077, 5.329, 0.307], [-1.538, 7.993, 0.307], [-1.538, 2.664, 0.307], [0.0, 5.329, 0.307], [0.0, 0.0, 0.307], [1.538, 2.664, 0.307], [-4.615, 7.993, 2.2], [-3.077, 10.658, 2.2], [-3.077, 5.329, 2.2], [-1.538, 7.993, 2.2], [-1.538, 2.664, 2.2], [0.0, 5.329, 2.2], [0.0, 0.0, 2.2], [1.538, 2.664, 2.2], [-3.077, 12.434, 2.831], [0.0, 1.776, 2.831], [-1.538, 9.77, 2.831], [-4.615, 9.77, 2.831], [0.0, 7.105, 2.831], [-3.077, 7.105, 2.831], [1.538, 4.441, 2.831], [-1.538, 4.441, 2.831], [-3.072, 12.428, 4.722], [0.006, 1.773, 4.715], [-1.542, 9.767, 4.733], [-4.615, 9.765, 4.732], [-0.002, 7.112, 4.72], [-3.08, 7.108, 4.73], [1.544, 4.443, 4.716], [-1.537, 4.447, 4.714], [-1.538, 11.541, 5.358], [1.542, 0.886, 5.346], [-0.002, 8.884, 5.355], [-3.08, 8.88, 5.374], [1.539, 6.226, 5.329], [-1.537, 6.22, 5.342], [3.085, 3.547, 5.33], [0.001, 3.552, 5.321], [-0.001, 3.551, 7.202], [1.544, 6.226, 7.214], [3.088, 3.549, 7.216], [-1.533, 6.221, 7.236], [-4.606, 11.545, 7.242], [-0.003, 8.89, 7.254], [-1.535, 11.538, 7.26], [-3.082, 8.878, 7.292], [3.07, 5.323, 7.803], [1.54, 2.68, 7.812], [0.017, 5.322, 7.81], [-3.071, 5.34, 7.852], [-6.139, 10.656, 7.86], [-1.523, 7.981, 7.879], [-3.078, 10.672, 7.893], [-0.018, 10.648, 7.919], [1.516, 2.714, 9.693], [0.033, 5.28, 9.691], [3.042, 5.312, 9.69], [-3.077, 5.365, 9.76], [-6.123, 10.641, 9.772], [-1.482, 7.958, 9.788], [-3.076, 10.72, 9.811], [-0.055, 10.622, 9.87], [-3.066, 8.876, 10.282], [-0.074, 3.509, 10.294], [1.557, 6.236, 10.342], [3.099, 3.563, 10.347], [-1.457, 6.16, 10.37], [1.531, 0.987, 10.382], [0.013, 8.836, 10.512], [-1.562, 11.58, 10.525], [-1.596, 4.536, 11.907], [0.045, 1.709, 11.91], [0.252, 6.565, 12.022], [2.711, 2.306, 12.049], [-3.028, 8.834, 12.066], [0.101, 9.094, 12.88], [-1.274, 11.62, 12.868], [0.729, 4.008, 12.897], [-1.818, 6.873, 13.517], [-4.234, 11.051, 13.543], [2.823, 5.221, 13.991], [1.555, 7.345, 14.201], [-2.804, 9.095, 14.304], [4.035, 3.071, 14.211], [-0.39, 5.096, 14.923], [1.102, 2.521, 14.931], [-0.536, 10.393, 14.982], [-2.922, 6.671, 15.864], [-2.702, 11.611, 15.697], [-0.564, 7.907, 15.709], [-4.95, 10.183, 15.87], [-2.683, 9.146, 16.768], [3.352, 3.766, 16.657], [1.822, 6.414, 16.651], [1.534, 1.673, 17.295], [-0.912, 5.88, 17.306], [-0.413, 10.458, 17.599], [0.272, 3.754, 17.744], [0.696, 8.309, 18.093], [-1.749, 12.478, 18.079], [-3.571, 10.398, 18.715], [-2.026, 7.773, 18.734], [2.576, 5.088, 18.685], [0.161, 1.294, 19.521], [0.404, 6.216, 19.58], [2.46, 2.625, 19.574], [-1.912, 4.894, 19.569], [0.263, 3.757, 20.372], [0.275, 9.126, 20.508], [-1.267, 11.675, 20.477], [-1.558, 6.991, 21.115], [-4.07, 11.15, 21.089], [2.578, 5.077, 21.308], [-2.787, 9.089, 21.627], [3.86, 2.986, 21.782], [1.367, 7.186, 21.855], [-0.448, 5.038, 22.435], [1.026, 2.471, 22.362], [-0.486, 10.429, 22.559]]}}], "notes_on_the_results": {"notes": ["the search could add or remove atoms at the chemical potentials given, as if from a reservoir, and the interface energy includes what that gained; had the two crystals been their only source, with pure elements left over, the same cells would give 2.51 J/m², or less if those elements reacted in turn"]}, "run_times": ["structure search with the learned potential PET-MAD (211 atoms): 954 s on 16 vCPUs (AMD EPYC).", "r²SCAN relaxation in our DFT code (211 atoms): 188 s on 16 vCPUs (AMD EPYC).", "r²SCAN single point in our DFT code (211 atoms): 783 s on 16 vCPUs (AMD EPYC)."]}